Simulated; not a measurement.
{"formula": "RbGeIO6", "space_group": "P312", "property": "effective masses", "method": {"name": "r²SCAN without spin–orbit coupling or phonons, as the bare bands' conductivity masses, averaged over each edge's carriers at 300 K", "program": "The DFT code and BoltzTraP2 26.3.1", "known_error": "We have no test on bands as narrow as its holes', whose masses depend strongly on the functional, and whose real carriers often hop as small polarons, while in our tests the electrons' masses of 12 semiconductors were 8% off HSE06's."}, "notes": ["A carrier's mass is the harmonic mean over directions.", "The distance to the next band is the least at one k-point, among the states within 0.1 eV of the edge.", "Coordinates of k are in the reciprocal axes of the conventional cell.", "The remaining notes are on the crystal's structure and ground state.", "The gap in r²SCAN is typically 20 to 30% too narrow, by our tests."], "structure": {"cell": {"a": 5.035, "c": 6.434}, "sites": [["Rb", "1a", 0, 0, 0], ["Ge", "1d", "1/3", "2/3", 0.5], ["I", "1f", "2/3", "1/3", 0.5], ["O", "6l", 0.3835, 0.002, 0.6663]], "relaxed_in": "r²SCAN", "starting_structure": "a calculated one from the Materials Project"}, "values": {"electron_mass_mₑ": 0.67, "electron_masses_by_direction_mₑ": {"in the ab plane": 0.55, "along c": 1.2}, "electron_density_of_states_mass_mₑ": 0.68, "effective_density_of_conduction_states_at_300_K_per_cm3": 1.4e+19, "conduction_bottom_at": "Γ", "distance_to_the_next_conduction_band_eV": 3.17, "hole_mass_mₑ": 18, "hole_masses_by_direction_mₑ": {"in the ab plane": 15, "along c": 30}, "hole_density_of_states_mass_mₑ": 33, "effective_density_of_valence_states_at_300_K_per_cm3": 4.8e+21, "valence_top_at": "near k = (0.5, −0.25, 0.43)", "distance_to_the_next_valence_band_eV": 0.0}, "ground_state": {"method": "r²SCAN", "program": "dft", "energy_above_hull_meV_per_atom": 19, "magnetic_order": "none"}, "run_times": {"this_property": ["r²SCAN single point with band energies, 4 runs (9 atoms, 81 k-points): from 9 s (bands at 1 k-point) to 27 s (bands at 169 k-points) on 4 vCPUs (AMD EPYC), summing to 64 s.", "r²SCAN single point with band energies, 2 runs (9 atoms, 81 k-points, bands at 320 k-points): 11 to 12 s each on 16 vCPUs (AMD EPYC).", "BoltzTraP2, band interpolation and Boltzmann transport (9 atoms, 4 bands, 227 irreducible k-points): 8 s on 4 vCPUs (AMD EPYC).", "Together these used 11 vCPU-minutes."]}}